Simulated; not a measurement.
{"formula": "La2Ru3B5", "space_group": "C2", "property": "orbital make-up of the electronic states", "method": {"name": "r²SCAN, with Löwdin's projections of the states", "program": "our DFT code", "known_error": "In our tests on 61 crystals, our DFT code and VASP agreed within 0.05 eV on a centre and 1 point on a share nine times in ten, but another choice of orbitals often changes a share by 10 to 60% of itself, and typically moves a centre by 0.1 eV, or by 0.3 for an early metal's d and 0.7 for a metal's p."}, "notes": ["Our DFT code projects the states on free atoms' orbitals, made orthogonal by Löwdin's method, and our own script averages over energy, so counts and shares are approximate.", "A shell's centre is the mean energy of the middle 80% of its filled states, over all its element's atoms, and its marks are the means around their 10% and 90% points. Its count includes its share of the bonds, so a formally empty shell has one too.", "Energies are from the Fermi level, and states are counted down to −12 eV, or −17 for La 5d and B 2p. A shell may have gaps between its marks, so its centre is a mean and needn't be a level. Weight in a distant band can pull a mark far out, and the centre too.", "Densities of states are of both spins, and are converged to about 5%, except beside narrow peaks and in dips. Those at the Fermi level are averaged over about 0.1 eV, so beside a steep edge they take in its tail.", "The rest of the states lies in shells that aren't named, such as most elements' outer s, or in no orbital, as between the atoms. Most metals' empty p shells aren't projected on, so their neighbours' counts and shares take in part of that weight.", "The d shell of La is wide enough to take in part of the neighbours' states, so its weight in the filled states and at the Fermi level can be too high.", "The f shell of La is empty in the free atom, so its count is mixed in from other states, and its weight in the filled states and at the Fermi level depends much on the projection."], "values": {"filled_shells": {"La 5d": {"electrons_per_atom": 2.0, "centre_eV": -2.91, "lower_mark_eV": -7.5, "upper_mark_eV": -0.5}, "La 4f": {"electrons_per_atom": 0.2, "centre_eV": -2.29, "lower_mark_eV": -6.0, "upper_mark_eV": -0.4}, "Ru 4d": {"electrons_per_atom": 7.1, "centre_eV": -3.46, "lower_mark_eV": -6.3, "upper_mark_eV": -1.3}, "B 2p": {"electrons_per_atom": 2.3, "centre_eV": -4.21, "lower_mark_eV": -7.9, "upper_mark_eV": -1.6}}, "states_at_the_fermi_level_per_eV_per_atom": 0.45, "mean_states_per_eV_per_atom_in_ranges_from_the_fermi_level": {"−1.5 to 0 eV": 0.36, "−0.3 to 0 eV": 0.26, "0 to 0.3 eV": 0.36, "0 to 1.5 eV": 0.54}, "shares_at_the_fermi_level_percent": {"Ru 4d": 40, "La 5d": 27, "B 2p": 21, "La 4f": 3, "the rest": 8}, "states_at_the_fermi_level_per_eV_per_atom_of_its_element": {"La 5d": 0.61, "La 4f": 0.078, "Ru 4d": 0.6, "B 2p": 0.19}}, "structure": {"cell": {"a": 10.798, "b": 4.078, "c": 8.128, "beta": 126.13}, "sites": [["La", "4c", 0.1737, 0, 0.7629], ["Ru", "2a", 0, 0.2079, 0], ["Ru", "4c", 0.1316, 0.4874, 0.4072], ["B", "2b", 0, 0.4901, 0.5], ["B", "4c", 0.0215, 0.7201, 0.1184], ["B", "4c", 0.1407, 0.9986, 0.3152]], "relaxed_in": "r²SCAN", "starting_structure": "a calculated one from the Alexandria database"}, "ground_state": {"method": "r²SCAN", "program": "our DFT code", "energy_above_hull_meV_per_atom": 42, "magnetic_order": "none"}, "notes_on_the_results": {"notes": ["Within 1.5 eV of the Fermi level the density of states, per eV and atom and averaged over about 0.1 eV, is highest (0.70) at +1.45 eV. Within 1.5 eV of the Fermi level it is lowest (0.17) at −0.25 eV."]}, "run_times": {"this_property": ["Our DFT code, r²SCAN single point with density of states (10 atoms, 10×10×10 k-mesh, 18×18×18 k-mesh for the density of states): 2.0 min on 16 vCPUs (AMD EPYC)."]}}